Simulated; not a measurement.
{"film": "porous organosilicate glass (SiCOH) with two methyl groups to three Si", "guest": "Tl", "method": "Plane-wave PAW DFT in our DFT code, at Γ, in fixed periodic cells with one added atom of the guest. Many starts were proposed by a learned potential, and r²SCAN found every structure here, with a cutoff of 330 eV, coarse grids and a held total spin. Energies are single points at those structures, with a free spin and the program's search for lower electronic states, in r²SCAN, r²SCAN+rVV10 and PBEsol at 570 eV, and in HSE06 and DD-PBE0 at 510 eV. (The cutoffs are smooth, and the program's warnings quote their upper ends, 10% higher.) Another method may prefer another site, spin or path than r²SCAN's. DD-PBE0 is PBE0 with 1/ε∞ of exact exchange, here 0.54. A full shell with a wide gap was tested for a magnetic state only in r²SCAN. There is no spin–orbit coupling, and no thermal or zero-point term. A cell's highest filled and lowest empty Kohn–Sham levels are given where they lie at the guest, shifted for its images, which can put them outside the gap.", "cells": "The film is modelled by 5 periodic cells, with no surface, which were chosen from 12 for a low energy and a wide gap. Each was built from chosen groups, with no dangling bond, by Wooten, Winer and Weaire's bond switching on our own rough springs, at a chosen 1.12 g/cm³ and around a pore about 1 nm wide, so its chemistry is assumed, and a deposited film has more defects. The learned potential PET-MAD-S 1.6 then relaxed each, with or without a brief anneal, and kept whichever of 50 or more local disturbances lowered it, and r²SCAN+rVV10 relaxed it to zero stress. This record uses 3 of them.", "check_against_measurements": "We found no measured energy of solution or charge level to check these against. Ten ions' bonds in silica, two silicate glasses and As₂Se₃ were a mean of 3.7% from those in X-ray absorption, and mostly too long, which missed our mark of 3%. The measured ions have compensating charges nearby, which these lack, and six are in a glass of another composition.", "known_errors": "Cells scatter by a median 0.14 eV, and in 10 trials another seed's first search moved the stablest energy by a mean of 0.15 eV (each about 6% of a typical one), and at worst by 0.65 eV. In cells four times as large, 9 energies at charge +1 moved by a mean of 0.02 eV (about 1%), 16 at +2 by 0.10 eV (2%), and 10 at higher charges by 0.25 eV (5%), and at worst by 0.53 eV. About a tenth of charged sites have a potential that is centred away from the guest, and can be further off. VASP's r²SCAN, at the same structures, differed from 21 energies of solution by a mean of 0.04 eV (1.5%). A search twice as hard found a site over 0.1 eV lower for 16 of 81 charges, and ended that much higher for 3. Real films have rarer and deeper sites, and other defects, than a few small cells do, and their density may differ.", "film_alone": {"atoms_in_a_cell": {"Si": 27, "C": 18, "O": 45, "H": 54}, "density_g_per_cm3": 1.29, "r²SCAN_permittivity_at_Γ_as_a_median_of_three_cells": {"static": 2.59, "optical": 1.85}, "gap_at_Γ_eV": {"r²SCAN": 6.39, "r²SCAN+rVV10": 6.26, "PBEsol": 5.65, "HSE06": 7.02, "DD-PBE0": 10.24}}, "definitions": "An energy of solution is that of moving one atom from its own crystal (hcp Tl, relaxed in each semilocal method on a dense mesh), or from the vacuum, to the lowest site found in a cell. Any electrons go to or from the middle of that method's gap. A real contact sets another Fermi level, and each eV higher adds the charge × 1 eV, so a negative energy needn't mean that the metal dissolves. A charge is the whole cell's, and needn't be the guest's oxidation state. Its images are corrected by Kumagai and Oba's scheme. Charges from 0 to +2 were tried. A learned potential relaxed over 100 starts in a cell, in its voids and its bonds, and at each charge r²SCAN relaxed the lowest few and some others. The guest replaces no atom, so a slow reaction with the film could end lower. A charge has values only if r²SCAN leaves no loose electron, hole or spin in the film in at least half of the cells, though the film's own bonds may take up or give a pair of electrons. A level under 0 or over the gap lies in a band. Two of the film's atoms count as bonded up to 0.33 Å over their covalent radii's sum, unless both are Si, Ge, B or P and they share two or more N, O or C neighbours. A bond is listed as broken or made only if their distance also changes by over 0.5 Å, and a metal's contacts with metals, Si or Ge aren't listed.", "stablest_charge_at_mid-gap": {"r²SCAN": "+1", "r²SCAN+rVV10": "+1", "PBEsol": "+1", "HSE06": "+1", "DD-PBE0": "+1"}, "its_mean_energy_of_solution_eV": {"from_its_crystal": {"r²SCAN": 0.49, "r²SCAN+rVV10": 0.41, "PBEsol": 0.65}, "from_the_free_atom": {"r²SCAN": -1.59, "r²SCAN+rVV10": -1.95, "PBEsol": -1.73, "HSE06": -1.7, "DD-PBE0": -2.13}}, "references'_moments_μB": {"the_free_atom": 1.0}, "mean_charge_levels_over_the_valence_edge_eV": {"r²SCAN": {"+2/+1": -0.97, "+1/0": 4.36}, "r²SCAN+rVV10": {"+2/+1": -0.97, "+1/0": 4.4}, "PBEsol": {"+2/+1": -1.32, "+1/0": 4.14}, "HSE06": {"+2/+1": -0.32, "+1/0": 5.01}, "DD-PBE0": {"+2/+1": 1.69, "+1/0": 7.09}}, "methods_agree_on": {"the_stablest_charge": true, "the_sign_from_its_crystal": true, "the_sign_from_the_free_atom": true}, "by_charge": {"0": {"mean_from_its_crystal_eV": {"r²SCAN": 1.66, "r²SCAN+rVV10": 1.67, "PBEsol": 1.97}, "mean_from_the_free_atom_eV": {"r²SCAN": -0.42, "r²SCAN+rVV10": -0.68, "PBEsol": -0.42, "HSE06": -0.2, "DD-PBE0": -0.16}, "r²SCAN_lowest_sites": {"cell 1": {"from_its_crystal_eV": 1.66, "film's_bonds_changed": "none", "neighbours_Å": "none (the nearest is O at 2.89)", "guest's_Bader_charge_e": 0.11, "cell's_moment_μB": 1.0, "guest's_Hirshfeld_moment_μB": 0.69, "highest_filled_level": {"over_the_film's_valence_edge_eV": 4.94, "share_on_the_guest": 0.56}, "atoms_within_3.6_Å_of_the_guest_xyz": "O 1.76 0.49 -2.24; H -1.09 -1.69 2.29; H -1.06 -0.02 2.89; O -2.94 0.64 -0.65; H 3.20 0.53 0.56; H -2.66 -2.06 0.73; O -0.56 0.84 -3.34; C -1.26 -1.06 3.17"}, "cell 2": {"from_its_crystal_eV": 1.61, "film's_bonds_changed": "none", "neighbours_Å": "none (the nearest is O at 3.14)", "guest's_Bader_charge_e": 0.13, "cell's_moment_μB": 1.0, "guest's_Hirshfeld_moment_μB": 0.69, "highest_filled_level": {"over_the_film's_valence_edge_eV": 5.0, "share_on_the_guest": 0.57}, "lowest_empty_level": {"over_the_film's_valence_edge_eV": 5.94, "share_on_the_guest": 0.61}, "atoms_within_3.6_Å_of_the_guest_xyz": "O -2.92 0.90 -0.72; O -1.21 2.84 -0.68; H 1.99 0.08 -2.79; H -1.62 -0.92 -2.98"}, "cell 3": {"from_its_crystal_eV": 1.71, "film's_bonds_changed": "none", "neighbours_Å": "none (the nearest is O at 2.95)", "guest's_Bader_charge_e": 0.1, "cell's_moment_μB": 1.0, "guest's_Hirshfeld_moment_μB": 0.73, "highest_filled_level": {"over_the_film's_valence_edge_eV": 5.12, "share_on_the_guest": 0.62}, "lowest_empty_level": {"over_the_film's_valence_edge_eV": 6.03, "share_on_the_guest": 0.62}, "atoms_within_3.6_Å_of_the_guest_xyz": "O -0.53 2.22 1.87; O -2.69 0.97 1.22; O 1.99 2.33 1.45; H 2.51 -1.68 1.70"}}}, "+1": {"mean_from_its_crystal_eV": {"r²SCAN": 0.49, "r²SCAN+rVV10": 0.41, "PBEsol": 0.65}, "mean_from_the_free_atom_eV": {"r²SCAN": -1.59, "r²SCAN+rVV10": -1.95, "PBEsol": -1.73, "HSE06": -1.7, "DD-PBE0": -2.13}, "r²SCAN_lowest_sites": {"cell 1": {"from_its_crystal_eV": 0.32, "charge_correction_in_that_eV": 0.51, "film's_bonds_changed": "none", "neighbours_Å": "none (the nearest is O at 2.82)", "guest's_Bader_charge_e": 0.87, "cell's_moment_μB": 0, "lowest_empty_level": {"over_the_film's_valence_edge_eV": 4.16, "share_on_the_guest": 0.6}, "atoms_within_3.6_Å_of_the_guest_xyz": "O 1.21 2.52 0.30; O 1.38 -0.77 -2.40; O 0.88 -1.36 2.46; H -2.20 0.03 2.27; O 2.63 1.17 -1.30; O 0.63 1.14 3.12; O -1.37 -2.50 1.93; H -0.88 -2.80 -1.84; O -0.85 2.84 1.83; Si 2.90 -0.21 -2.10"}, "cell 2": {"from_its_crystal_eV": 0.54, "charge_correction_in_that_eV": 0.51, "film's_bonds_changed": "none", "neighbours_Å": "none (the nearest is O at 2.83)", "guest's_Bader_charge_e": 0.85, "cell's_moment_μB": 0, "lowest_empty_level": {"over_the_film's_valence_edge_eV": 4.13, "share_on_the_guest": 0.59}, "atoms_within_3.6_Å_of_the_guest_xyz": "O -0.99 2.14 1.57; O 1.30 2.50 -0.53; O 2.33 -1.60 0.50; O 2.55 0.91 1.05; O -2.70 1.17 -0.08; H 0.64 -2.04 -2.17; H 1.90 -0.81 -2.47; Si -2.05 2.56 0.42; Si 2.93 -0.56 1.61; C 1.72 -1.87 -2.28; O -1.21 3.17 -0.82"}, "cell 3": {"from_its_crystal_eV": 0.62, "charge_correction_in_that_eV": 0.53, "film's_bonds_changed": "none", "neighbours_Å": "none (the nearest is O at 2.83)", "guest's_Bader_charge_e": 0.84, "cell's_moment_μB": 0, "lowest_empty_level": {"over_the_film's_valence_edge_eV": 4.36, "share_on_the_guest": 0.51}, "atoms_within_3.6_Å_of_the_guest_xyz": "O -0.57 2.29 -1.55; O 1.78 1.76 1.39; O -1.85 2.11 0.66; O -1.35 -1.25 2.31; H 2.13 0.65 -2.02; O 0.94 -0.22 2.85; H -2.85 -1.63 -0.49; Si -0.62 -0.20 3.31; H -2.28 -0.23 -2.54; H -3.45 -0.20 0.38; O -1.20 1.27 3.05; Si -1.87 2.94 -0.76; Si 0.92 2.84 -1.98; Si 2.15 0.89 2.74"}}}, "+2": {"mean_from_its_crystal_eV": {"r²SCAN": 4.66, "r²SCAN+rVV10": 4.5, "PBEsol": 4.8}, "mean_from_the_free_atom_eV": {"r²SCAN": 2.58, "r²SCAN+rVV10": 2.15, "PBEsol": 2.41, "HSE06": 2.12, "DD-PBE0": 1.3}, "r²SCAN_lowest_sites": {"cell 1": {"from_its_crystal_eV": 4.67, "charge_correction_in_that_eV": 1.73, "film's_bonds_changed": {"broken": {"Si–C": 1}, "made": {"Si–O": 1}}, "neighbours_Å": "C 2.77", "guest's_Bader_charge_e": 0.85, "cell's_moment_μB": 1.0, "guest's_Hirshfeld_moment_μB": 0.15, "highest_filled_level": {"over_the_film's_valence_edge_eV": -0.99, "share_on_the_guest": 0.19}, "lowest_empty_level": {"over_the_film's_valence_edge_eV": 1.76, "share_on_the_guest": 0.22}, "atoms_within_3.6_Å_of_the_guest_xyz": "C -2.64 0.62 -0.59; O 1.68 -1.06 -2.11; H -3.00 -0.27 -0.08; O 2.53 1.14 -1.16; O 1.16 -0.80 2.68; O -0.80 -2.30 1.82; H -2.67 1.57 -0.08; H -2.55 0.61 -1.67; O 1.77 2.80 0.65; Si 0.71 -2.38 2.44; H -0.81 -2.85 -1.87; H -1.26 -1.51 -2.95; Si 3.08 -0.27 -1.77"}, "cell 2": {"from_its_crystal_eV": 4.68, "charge_correction_in_that_eV": 1.99, "film's_bonds_changed": {"broken": {"Si–C": 1}, "made": {"Si–O": 1}}, "neighbours_Å": "C 2.66, O 2.67", "guest's_Bader_charge_e": 0.82, "cell's_moment_μB": 1.0, "guest's_Hirshfeld_moment_μB": 0.21, "highest_filled_level": {"over_the_film's_valence_edge_eV": -1.83, "share_on_the_guest": 0.26}, "lowest_empty_level": {"over_the_film's_valence_edge_eV": 0.87, "share_on_the_guest": 0.28}, "atoms_within_3.6_Å_of_the_guest_xyz": "C 2.28 -1.19 -0.68; O 1.02 2.05 -1.37; O 1.55 2.11 1.10; H 2.91 -0.52 -0.10; H 2.18 -1.02 -1.74; H 2.07 -2.18 -0.29; O -0.51 0.81 -2.98; Si 1.35 3.13 -0.17"}, "cell 3": {"from_its_crystal_eV": 4.62, "charge_correction_in_that_eV": 1.71, "film's_bonds_changed": {"broken": {"Si–C": 1, "C–H": 1}, "made": {"Si–O": 1, "C–H": 1}}, "neighbours_Å": "none (the nearest is O at 2.75)", "guest's_Bader_charge_e": 0.85, "cell's_moment_μB": 1.0, "guest's_Hirshfeld_moment_μB": 0.11, "highest_filled_level": {"over_the_film's_valence_edge_eV": -1.44, "share_on_the_guest": 0.13}, "lowest_empty_level": {"over_the_film's_valence_edge_eV": 1.18, "share_on_the_guest": 0.16}, "atoms_within_3.6_Å_of_the_guest_xyz": "O 1.88 0.02 2.00; C -2.79 -0.68 0.47; H 0.58 -0.28 -2.98; H 0.69 -1.93 -2.28; O -1.05 -2.88 0.11; H -0.91 -1.24 -2.68; H -2.73 -0.40 1.51; H -3.17 0.10 -0.18; O 1.86 1.92 -1.76; H -1.13 1.88 -2.35; C 0.14 -1.28 -2.97; O 0.42 3.25 0.00; O 0.52 2.20 2.38; O 1.35 -2.92 1.06; O 3.36 0.52 -0.14; Si -2.61 -2.42 -0.09"}}}}, "run_times": ["the guest's starting places, by geometry alone, 3 runs: 23 to 25 s each on 4 vCPUs (Intel Xeon).", "relaxations with a learned potential, and not DFT, 18 runs (145 atoms): 5 to 39 s each on one shared H100.", "relaxations at each charge, in r²SCAN at the searches' cutoff, in our DFT code, 3 runs (145 atoms): 1,988 to 4,032 s each on 8 vCPUs (AMD EPYC, Intel Xeon).", "single points in r²SCAN, then r²SCAN+rVV10, then PBEsol, with the search for lower states, in our DFT code, 12 runs (144 to 145 atoms): 53 to 426 s each on 8 vCPUs (AMD EPYC, AMD EPYC 9755, Intel Xeon).", "single points in HSE06, then DD-PBE0, with the search for lower states, in our DFT code, 3 runs (144 atoms): 16 to 21 s each on one H200.", "single points in HSE06, then DD-PBE0, with the search for lower states, in our DFT code, 9 runs (145 atoms): 16 to 51 s each on one H100.", "relaxations of the film with the guest taken out, in r²SCAN at the searches' cutoff, in our DFT code, 3 runs (144 atoms): 255 to 476 s each on 4 vCPUs (AMD EPYC 9755).", "single points in r²SCAN, with the search for lower states, in our DFT code, 3 runs (144 atoms): 44 to 195 s each on 8 vCPUs (AMD EPYC, Intel Xeon).", "the free atom in r²SCAN, in our DFT code (1 atoms): 1,729 s on 8 vCPUs (Intel Xeon).", "the free atom in r²SCAN+rVV10, in our DFT code (1 atoms): 663 s on 8 vCPUs (AMD EPYC).", "the free atom in PBEsol, in our DFT code (1 atoms): 1,357 s on 8 vCPUs (Intel Xeon).", "the free atom in HSE06, in our DFT code (1 atoms): 475 s on 8 vCPUs (Intel Xeon).", "the free atom in DD-PBE0, in our DFT code (1 atoms): 251 s on 8 vCPUs (AMD EPYC).", "the guest's own crystal, relaxed in r²SCAN, in our DFT code (2 atoms): 27 s on 8 vCPUs (AMD EPYC).", "the guest's own crystal, relaxed in r²SCAN+rVV10, in our DFT code (2 atoms): 35 s on 8 vCPUs (Intel Xeon).", "the guest's own crystal, relaxed in PBEsol, in our DFT code (2 atoms): 21 s on 8 vCPUs (Intel Xeon)."]}